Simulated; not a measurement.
{"formula": "Ti3Mn2Cu", "space_group": "P4/mmm", "property": "surface energy and work function", "of": {"face": "(0 0 1)", "terminations": ["Ti, with Mn at 1.56 Å, Ti at 3.11 Å and Mn at 4.66 Å beneath it as cut", "Cu, with Ti at 1.59 Å beneath it as cut"]}, "method": {"name": "r²SCAN on a slab", "program": "dft", "known_error": "In our r²SCAN tests on four faces of Fe and Ni, work functions were 0.25 to 1.0 eV too low, and Fe's mean surface energy matched measurement; other magnets' are untested."}, "notes": ["The surface stress is rough: in our test on one face of a metal, it went from 0.8 to 1.9 N/m with the mesh and the thickness.", "The moments are sizes, for each element's outermost atoms, however deep those lie. Each is within a sphere whose radius is about 0.4 of its atom's shortest bond, so a change in that bond at the face changes the value by that alone.", "The cut breaks 43.4 Ti–Cu (2.67 Å) and 10.8 Ti–Ti (3.17 Å) bonds per nm², for the two new faces together.", "The slab's two sides differ, so its energy and stress are their means, and any pair of numbers is in the order of the terminations.", "The slab is bare and stoichiometric. A learned potential (PET-OMat) chose its cut and starting positions, from which r²SCAN relaxed it, with its middle held. A reconstruction may have been missed, and no other thickness was tried.", "The remaining notes are on the crystal's structure and ground state.", "r²SCAN can give a metal moments that are too large, or that the real one lacks, and can choose the wrong order."], "caution": "Some of these results are doubtful; see the notes after them.", "structure": {"cell": {"a": 3.037, "c": 9.39}, "sites": [["Ti", "1a", 0, 0, 0], ["Ti", "2g", 0, 0, 0.3312], ["Mn", "2h", 0.5, 0.5, 0.1648], ["Cu", "1d", 0.5, 0.5, 0.5]], "relaxed_in": "r²SCAN", "starting_structure": "a calculated one from the Open Quantum Materials Database", "slab": {"atoms": 12, "thickness_A": 18.8, "surface_cell": {"a": 3.04, "b": 3.04, "gamma": 90.0}}}, "values": {"mean_surface_energy_J_per_m2": 1.83, "work_function_eV": [3.58, 4.33], "mean_tensile_surface_stress_averaged_over_directions_N_per_m": 3.6, "outer_atoms_move_out_from_slab_middle_A": [{"Ti": -0.2}, {"Cu": 0.09}], "moment_within_spheres_of_topmost_atoms_μB": [{"Ti": 0.64, "Mn": 1.08}, {"Ti": 0.72, "Mn": 3.08}], "their_moment_within_spheres_in_the_crystal_μB": [{"Ti": 0.72, "Mn": 2.65}, {"Ti": 0.72, "Mn": 2.65}]}, "ground_state": {"method": "r²SCAN", "program": "dft", "energy_above_hull_meV_per_atom": 21, "magnetic_order": "ferrimagnetic"}, "notes_on_the_results": {"notes": ["The slab was started in the crystal's magnetic order, and no other was tried at the face. Some Mn atoms near a face lost over 1.5 μB. That may be real, but the run may also have settled in a higher state, which would make its values false."]}, "run_times": {"this_property": ["The learned potential PET-OMat, first guess at the structure, which DFT may not use (6 atoms): 8 s on 4 vCPUs (AMD EPYC).", "The learned potential PET-OMat, screening and relaxations of candidate slabs, 3 runs (at most 96 atoms): from 45 s (1 face) to 3.8 min (14 faces) on 16 vCPUs, summing to 5.6 min.", "r²SCAN relaxation in a fixed cell, 4 runs (spin-polarised, cell with vacuum): from 26 s (12 atoms, 144 k-points, 7 steps) to 18 min (48 atoms, 24 k-points, 15 steps) on 16 vCPUs, summing to 22 min.", "r²SCAN single point, 8 runs (spin-polarised): from 11 s (6 atoms, 2,268 k-points) to 3.7 min (48 atoms, 54 k-points, cell with vacuum) on 16 vCPUs, summing to 12 min.", "Together these used 11 vCPU-hours.", "These runs were for 4 cuts of its faces together."]}}